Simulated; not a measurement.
{"reaction": "[Cu(H₂O)₄]⁺ + C₄H₅NO₄²⁻ ⇌ [Cu(C₄H₅NO₄)(H₂O)]⁻ + 3 H₂O", "what": "Binding of C₄H₅NO₄²⁻, to give Cu(I) with 1 × iminodiacetate, at a net charge of −1", "ligand": {"name": "iminodiacetate", "as_a_neutral_molecule": "C₄H₇NO₄", "SMILES_without_its_movable_protons,_and_with_its_donors_numbered": "[NH:1](CC([O-:4])=[O:5])CC([O-:2])=[O:3]"}, "about": "An equilibrium in water at 25 °C and infinite dilution, of the sort that decides what wet etches, cleans and polishes dissolve and keep in solution. A complex here has one central atom, and is given in its lowest form found, with whatever number of bound waters that has. Ions and ligands are crossed to fill series, so many of these species would really precipitate, polymerise or react further, or form too slowly to be seen, and none of that is considered.", "series": ["Binding of C₄H₅NO₄²⁻, to give M(I) with 1 × iminodiacetate, at a net charge of −1", "Binding of L, with a charge of −2, to give Cu(I) with 1 × L, at a net charge of −1", "Binding of C₄H₅NO₄²⁻, to give Cu(I) with n × iminodiacetate, at a net charge of +1 − 2n"], "method": {"solvent": "There are two models of the water, both inside a continuum. The fuller one gives each solute 12 explicit outer waters, beyond any that are bound to its centre. The other has no outer waters. The continuum has no hydrogen bonds, and hydrates small or highly charged ions too weakly, so without outer waters a reaction that neutralises charge is often too favourable by many powers of ten.", "structures": "The learned potential OrbMol-v2, with a cheap continuum and corrections from DFT, searched the number of bound waters, the donors, the protons' places, the shape and the conformation. The lowest forms were then relaxed in B3LYP-D4 by PySCF, in C-PCM water with SMD's radii, with def2-SVP on H to F, def2-TZVP on heavier atoms (less the main groups' f functions), and diffuse functions on N, chalcogens and halogens. They were ranked by their free energy in ωB97M-V, the main method, less 8 kJ/mol for each bound water, which is our estimate of its gain from outer waters. The lowest was given outer waters, as were any close second and any likely form with one or two more bound waters, which may last only among outer ones. The lowest of those was then taken, by that method and the potential's vibrations, or by DFT's own where those were in doubt. It's used in every method. The model with no outer waters uses the form from which that cluster was begun, which needn't be its own lowest. Except under its clusters, a species is described below as it is with no outer waters.", "outer_waters": "The learned potential searched about 250 arrangements of the outer waters on that form, and B3LYP-D4 relaxed the whole of the likeliest cluster in which the solute keeps its protons and ligands. Its vibrations are from one-sided differences of DFT's forces, less the potential's estimate of their anharmonic error. A solute X has the chemical potential of X(H₂O)₁₂, less that of (H₂O)₁₂ at a twelfth of the liquid's concentration. One minimum so stands for the liquid's many arrangements. Bound waters may come off as it relaxes, which leaves more than 12 outer ones, and those further ones are subtracted at water's own chemical potential. The solute's conformation isn't searched again among the waters, so it may keep an inner hydrogen bond that they would really open. A free ligand, or an ion with only water's ligands, usually has the mean of two or three independent searches. Any CCSD(T) value with outer waters is ωB97M-V's, plus what CCSD(T) changes in the reaction without them, in which each proton is for this counted as H₃O⁺ less H₂O. There is none if a species has another form among the waters.", "free_energies": "All methods share the terms for nuclear motion: a rigid rotor with B3LYP-D4's unscaled harmonic vibrations, from differences of its forces, with Grimme's free-rotor entropy for modes under about 100 cm⁻¹. Small imaginary wavenumbers, which waters' nearly free turns often give, count as real. The terms include the spin's multiplicity and the symmetry number, which for a complex and its clusters is that of its donors on the nearest ideal polyhedron, halved if it's chiral and its ligand isn't. A linear complex has the whole molecule's, if that is larger. Other forms, conformers and orbital degeneracy aren't counted. Solutes are at 1 mol/L, and water is the pure liquid.", "energies": "Final energies are single points by PySCF, in the def2-TZVPD basis with density fitting, in SMD's continuum of water at 25 °C, with SMD18's radii for Br and I and at least 2 Å for each metal. Elements past Kr have def2's scalar-relativistic core potentials, and there is no other relativity, no spin–orbit coupling and no counterpoise correction. The second continuum is C-PCM, with 1.2 times the van der Waals radii (1.32 Å for H, and at least 2.4 Å for metals) and no surface tensions. The values in a vacuum are on the same structures. There most ions with two or more negative charges don't bind their last electrons, which only the basis holds in. CCSD(T) is a composite estimate of its basis limit in a vacuum, with ωB97M-V's solvation energy added: Hartree–Fock in quadruple zeta, MP2's correlation extrapolated from triple and quadruple zeta (both by PySCF), and Psi4's DLPNO-CCSD(T) less its local MP2 in triple zeta, with its normal cut-offs, but for a tight one on pairs and looser ones on triples. The bases are jun-cc-pV(n+d)Z for H, B to F and Al to Cl, cc-pwCVnZ for the d block, and aug-cc-pwCVnZ less its highest diffuse shell for the heavier p block, with core potentials from Cu on. The d block's outer cores and the heavier p block's d shells are correlated, and other cores are frozen. On 14 small reactions of ours, the local approximation was 0.014 eV (0.6% of their mean size) from canonical CCSD(T) on average, and at most 0.04 eV (3%), and bound every complex a little too weakly.", "water": "With outer waters, a water molecule's chemical potential is the step from (H₂O)₁₂ to (H₂O)₁₃, by the means of about 16 searches of each. Without them, it's that of one molecule in the continuum, at 55.34 mol/L.", "properties": "Charges, spins and Wiberg's bond orders are of ωB97M-V's orbitals in SMD, in intrinsic atomic orbitals that are built on the free atoms' Hartree–Fock orbitals. The frontier levels are that calculation's too, where the lowest empty one is often a diffuse state, and the dipole is about the centre of mass.", "tests": "Of 464 species that were searched again with twice the starts, 13 came out over 14 kJ/mol lower with outer waters, which is 2.5 powers of ten in a constant, and 13 as much higher. The largest fall was 25 kJ/mol. Of 925 searches of outer waters on ions that had several, 1 ended over 25 kJ/mol above their middle one, or the lower of two. Such a stray is left out, but wouldn't be noticed in a complex with a ligand, which nearly always has only one. In 189 reactions with no outer waters, ωB97M-V/def2-QZVPPD was 2.9 kJ/mol from the main method on average (4.2% of their free energies' mean size). In 189 reactions with no outer waters, ωB97M-V by Psi4 was 0.9 kJ/mol from the main method on average (1.3% of their free energies' mean size).", "runs": "The runs below include those on rival forms, whose warnings needn't apply to the forms that are used."}, "doubts": ["Some of these results are doubtful; see the notes after them."], "results": [{"model": "with 12 outer waters", "equation": "[Cu(H₂O)₄]⁺ + C₄H₅NO₄²⁻ ⇌ [Cu(C₄H₅NO₄)(H₂O)]⁻ + 3 H₂O", "known_error": "Against 553 binding constants that were measured, or follow from measured constants, ωB97M-V's values with 12 outer waters were 2.5 powers of ten off on average (50% of their mean size), with a mean error of +1.8. The other methods' average misses were: PBE0-D3(BJ) 3.3, r²SCAN-D4 2.9, CCSD(T) 2.5 (on 131). Between like-charged cases that differ only in the ion or the ligand, the 2741 changes were off by 67% of their measured mean size, and 92% of the 1754 of a power of ten or more had the right sign. Within one oxidation state, the 2708 changes were off by 67% of their measured mean size, and 92% of the 1736 of a power of ten or more had the right sign. The check of ωB97M-V, whose marks were 2 powers of ten, 50% and 85%, was missed. For the 80 with a ligand that we class, like this one, as binding by three or more donors, the mean error was +6.2, with a standard deviation of 4.0. For the 7 with this case's charges, the mean error was +0.3, with a standard deviation of 2.8. For the 5 with this ion, the mean error was −1.1, with a standard deviation of 1.3. For the 6 with this ligand, the mean error was +4.7, with a standard deviation of 1.7.", "scatter": "Independent searches of one solute's outer waters scatter by about 6 kJ/mol, which here is a standard deviation of about 1.4 in the value.", "log₁₀ K of binding": {"ωB97M-V": 6.2, "PBE0-D3(BJ)": 7.2, "r²SCAN-D4": 8.2, "CCSD(T)": 9.2}, "agreement": "The 4 methods agree in sign, and span 3.0, or 48% of ωB97M-V's value. They share the structures and the model of the water, whose errors aren't in that spread."}, {"model": "with no outer waters", "equation": "[Cu(H₂O)₄]⁺ + C₄H₅NO₄²⁻ ⇌ [Cu(C₄H₅NO₄)(H₂O)]⁻ + 3 H₂O", "known_error": "Against 553 binding constants that were measured, or follow from measured constants, ωB97M-V's values with no outer waters were 9.3 powers of ten off on average (185% of their mean size), with a mean error of +9.3. The other methods' average misses were: PBE0-D3(BJ) 10.0, r²SCAN-D4 10.1, LC-ωPBE-D3(BJ) 10.4, CCSD(T) 9.1 (on 188). Between like-charged cases that differ only in the ion or the ligand, the 2741 changes were off by 121% of their measured mean size, and 93% of the 1754 of a power of ten or more had the right sign. Within one oxidation state, the 2708 changes were off by 120% of their measured mean size, and 93% of the 1736 of a power of ten or more had the right sign. The check of ωB97M-V, whose marks were 2 powers of ten, 50% and 85%, was missed. For the 80 with a ligand that we class, like this one, as binding by three or more donors, the mean error was +16.8, with a standard deviation of 9.9. For the 7 with this case's charges, the mean error was +9.1, with a standard deviation of 3.3. For the 5 with this ion, the mean error was +1.9, with a standard deviation of 2.8. For the 6 with this ligand, the mean error was +14.2, with a standard deviation of 4.5.", "log₁₀ K of binding": {"ωB97M-V": 11.0, "PBE0-D3(BJ)": 12.5, "r²SCAN-D4": 13.5, "LC-ωPBE-D3(BJ)": 13.2, "CCSD(T)": 13.9}, "agreement": "The 5 methods agree in sign, and span 2.9, or 26% of ωB97M-V's value. They share the structures and the model of the water, whose errors aren't in that spread.", "in_another_continuum": {"ωB97M-V in C-PCM": 16.1}}], "free_energy's_parts_kJ_per_mol": {"ωB97M-V energy in a vacuum": -789.3, "ωB97M-V SMD solvation": 742.0, "B3LYP-D4 nuclear motion, with spin and symmetry": -15.5, "total with no outer waters": -62.8, "ωB97M-V change to the model with outer waters": 27.2, "total with 12 outer waters": -35.6}, "species": [{"species": "[Cu(H₂O)₄]⁺", "spin": "singlet", "coordination_number": 4, "shape": "tetrahedral", "bonds_to_the_centre": [{"donor": "H₂O", "B3LYP-D4_lengths_Å": [2.13, 2.135, 2.158, 2.171], "ωB97M-V_bond_orders": [0.12, 0.11, 0.1, 0.1]}], "ωB97M-V_charges_e": {"Cu": 0.76, "H₂O, on average": 0.06}, "most_positive_proton": {"on": "O", "ωB97M-V_charge_e": 0.43, "B3LYP-D4_bond_length_Å": 0.97}, "ωB97M-V_levels_eV": {"highest filled": -8.526, "lowest empty": 0.333}, "ωB97M-V_dipole_D": 4.19, "ωB97M-V_SMD_solvation_energy_kJ_per_mol": -285.2, "CCSD_T1_diagnostic": 0.0129, "B3LYP-D4_zero_point_energy_kJ_per_mol": 247.7, "B3LYP-D4_symmetric_stretch_of_the_bonds_to_the_centre_cm⁻¹": 277, "symmetry_number": 12, "searched": {"relaxations by the learned potential": 264, "constitutions ranked by DFT": 9, "forms that DFT began to relax": 6}, "other_forms": [{"form": "[Cu(H₂O)₃]⁺", "spin": "singlet", "shape": "T-shaped", "donors": {"H₂O": 3}, "free_energy_above_it_with_no_outer_waters_kJ_per_mol": {"ωB97M-V": -3.2, "PBE0-D3(BJ)": -3.8, "r²SCAN-D4": -4.4, "LC-ωPBE-D3(BJ)": -6.5}}, {"form": "[Cu(H₂O)₂]⁺", "spin": "singlet", "shape": "linear", "donors": {"H₂O": 2}, "free_energy_above_it_with_no_outer_waters_kJ_per_mol": {"ωB97M-V": -0.9, "PBE0-D3(BJ)": -2.3, "r²SCAN-D4": 0.8, "LC-ωPBE-D3(BJ)": -6.2}}], "forms_compared_with_outer_waters": {"about": "Each is from its own search, and as DFT left it. Their free energies are by ωB97M-V and the learned potential's vibrations, and are unsure by about 10 kJ/mol. ", "forms": [{"form": "[Cu(H₂O)₄]⁺", "spin": "singlet", "shape": "tetrahedral", "donors": {"H₂O": 4}, "free_energy_kJ_per_mol": 0}, {"form": "[Cu(H₂O)₃]⁺", "spin": "singlet", "shape": "trigonal planar", "donors": {"H₂O": 3}, "free_energy_kJ_per_mol": 6}]}, "its_clusters_with_outer_waters": [{"hydrogen_bonds_given_to_the_outer_waters": 8, "hydrogen_bonds_taken_from_them": 4, "ωB97M-V_charge_on_them_e": 0.31, "B3LYP-D4_bonds_to_the_centre_Å": {"H₂O": [2.062, 2.175, 2.176, 2.201]}, "ωB97M-V_chemical_potential_less_that_with_no_outer_waters_kJ_per_mol": -1.8}, {"hydrogen_bonds_given_to_the_outer_waters": 8, "hydrogen_bonds_taken_from_them": 4, "ωB97M-V_charge_on_them_e": 0.32, "B3LYP-D4_bonds_to_the_centre_Å": {"H₂O": [2.064, 2.183, 2.183, 2.208]}, "ωB97M-V_chemical_potential_less_that_with_no_outer_waters_kJ_per_mol": -3.8}]}, {"species": "C₄H₅NO₄²⁻", "spin": "singlet", "most_positive_proton": {"on": "N", "ωB97M-V_charge_e": 0.285, "B3LYP-D4_bond_length_Å": 1.02}, "ωB97M-V_most_negative_donor's_charge_e": -0.79, "ωB97M-V_levels_eV": {"highest filled": -8.408, "lowest empty": 1.135}, "ωB97M-V_dipole_D": 6.01, "ωB97M-V_SMD_solvation_energy_kJ_per_mol": -835.2, "CCSD_T1_diagnostic": 0.0168, "B3LYP-D4_zero_point_energy_kJ_per_mol": 255.0, "symmetry_number": 1, "searched": {"relaxations by the learned potential": 220, "constitutions ranked by DFT": 1, "forms that DFT began to relax": 4}, "its_clusters_with_outer_waters": [{"hydrogen_bonds_given_to_the_outer_waters": 0, "hydrogen_bonds_taken_from_them": 10, "ωB97M-V_charge_on_them_e": -0.75, "ωB97M-V_chemical_potential_less_that_with_no_outer_waters_kJ_per_mol": -25.4}, {"hydrogen_bonds_given_to_the_outer_waters": 0, "hydrogen_bonds_taken_from_them": 9, "ωB97M-V_charge_on_them_e": -0.73, "ωB97M-V_chemical_potential_less_that_with_no_outer_waters_kJ_per_mol": -24.5}, {"hydrogen_bonds_given_to_the_outer_waters": 0, "hydrogen_bonds_taken_from_them": 10, "ωB97M-V_charge_on_them_e": -0.74, "ωB97M-V_chemical_potential_less_that_with_no_outer_waters_kJ_per_mol": -27.9}]}, {"species": "[Cu(C₄H₅NO₄)(H₂O)]⁻", "spin": "singlet", "coordination_number": 3, "shape": "distorted T-shaped", "opposite_each_other": ["H₂O and carboxyl O of C₄H₅NO₄"], "bonds_to_the_centre": [{"donor": "carboxyl O of C₄H₅NO₄", "B3LYP-D4_lengths_Å": [1.949], "ωB97M-V_bond_orders": [0.21]}, {"donor": "amine N of C₄H₅NO₄", "B3LYP-D4_lengths_Å": [2.252], "ωB97M-V_bond_orders": [0.07]}, {"donor": "H₂O", "B3LYP-D4_lengths_Å": [1.971], "ωB97M-V_bond_orders": [0.18]}], "ωB97M-V_charges_e": {"Cu": 0.72, "C₄H₅NO₄": -1.73, "H₂O": 0.0}, "most_positive_proton": {"on": "O", "ωB97M-V_charge_e": 0.426, "B3LYP-D4_bond_length_Å": 0.97}, "ωB97M-V_levels_eV": {"highest filled": -7.96, "lowest empty": 0.751}, "ωB97M-V_dipole_D": 9.33, "ωB97M-V_SMD_solvation_energy_kJ_per_mol": -286.1, "CCSD_T1_diagnostic": 0.0186, "B3LYP-D4_zero_point_energy_kJ_per_mol": 327.4, "symmetry_number": 1, "searched": {"relaxations by the learned potential": 264, "constitutions ranked by DFT": 32, "forms that DFT began to relax": 9}, "other_forms": [{"form": "[Cu(C₄H₅NO₄)]⁻", "spin": "singlet", "shape": "T-shaped", "donors": {"amine N of C₄H₅NO₄": 1, "carboxyl O of C₄H₅NO₄": 2}, "free_energy_above_it_with_no_outer_waters_kJ_per_mol": {"ωB97M-V": -1.8, "PBE0-D3(BJ)": -0.1, "r²SCAN-D4": 0.3, "LC-ωPBE-D3(BJ)": -4.4}}, {"form": "[Cu(C₄H₆NO₄)(OH)]⁻", "spin": "singlet", "shape": "linear", "donors": {"carboxyl O of C₄H₆NO₄": 1, "OH": 1}, "the_ligands'_movable_protons_are_on": {"amine N": 1}, "free_energy_above_it_with_no_outer_waters_kJ_per_mol": {"ωB97M-V": 16.3, "PBE0-D3(BJ)": 15.4, "r²SCAN-D4": 8.9, "LC-ωPBE-D3(BJ)": 15.4}}], "B3LYP-D4_harmonic_wavenumbers_cm⁻¹": "49 51 72 92 125 150 174 195 231 253 339 377 407 432 477 546 598 603 619 709 725 836 913 925 937 979 1019 1085 1156 1237 1276 1340 1342 1385 1411 1426 1441 1475 1546 1608 1611 3003 3033 3038 3072 3095 3539 3794", "B3LYP-D4_atoms_Å": "Cu 0.000 0.000 0.000; N -0.142 -1.836 1.296; C -1.391 -1.594 2.014; C -1.785 -0.110 2.120; O -1.310 0.710 1.256; O -2.592 0.220 3.010; C 1.033 -1.914 2.164; C 2.350 -2.251 1.449; O 2.380 -2.317 0.181; O 3.340 -2.455 2.194; H -0.218 -2.695 0.752; H -2.215 -2.075 1.462; H -1.389 -2.024 3.030; H 1.173 -0.943 2.670; H 0.900 -2.664 2.966; O 1.461 -0.350 -1.276; H 1.167 -0.631 -2.156; H 1.851 -1.162 -0.827", "forms_compared_with_outer_waters": {"about": "Each is from its own search, and as DFT left it. Their free energies are by ωB97M-V and the learned potential's vibrations, and are unsure by about 10 kJ/mol. ", "forms": [{"form": "[Cu(C₄H₅NO₄)(H₂O)]⁻", "spin": "singlet", "shape": "T-shaped", "donors": {"amine N of C₄H₅NO₄": 1, "carboxyl O of C₄H₅NO₄": 1, "H₂O": 1}, "free_energy_kJ_per_mol": 0}, {"form": "[Cu(C₄H₅NO₄)]⁻", "spin": "singlet", "shape": "T-shaped", "donors": {"amine N of C₄H₅NO₄": 1, "carboxyl O of C₄H₅NO₄": 2}, "free_energy_kJ_per_mol": 34}]}, "its_clusters_with_outer_waters": [{"hydrogen_bonds_given_to_the_outer_waters": 2, "hydrogen_bonds_taken_from_them": 9, "ωB97M-V_charge_on_them_e": -0.39, "B3LYP-D4_bonds_to_the_centre_Å": {"amine N of C₄H₅NO₄": [1.977], "carboxyl O of C₄H₅NO₄": [2.429], "H₂O": [1.956]}, "ωB97M-V_chemical_potential_less_that_with_no_outer_waters_kJ_per_mol": -28.7}], "the_first_cluster's_B3LYP-D4_atoms_Å": "Cu 0.000 0.000 0.000; N 0.329 -0.989 1.679; C -0.771 -0.677 2.615; C -1.160 0.804 2.643; O -0.774 1.552 1.700; O -1.903 1.183 3.587; C 1.647 -0.735 2.292; C 2.837 -1.223 1.471; O 2.642 -2.094 0.566; O 3.954 -0.748 1.784; H 0.268 -1.986 1.461; H -1.669 -1.227 2.294; H -0.528 -1.007 3.638; H 1.762 0.340 2.477; H 1.712 -1.244 3.271; O 2.483 -1.040 -2.042; H 1.598 -1.190 -2.443; H 2.464 -1.489 -1.174; O -0.591 0.916 -1.625; H 0.058 1.596 -1.980; H -1.399 1.427 -1.358; O -2.870 3.723 3.232; H -2.526 2.801 3.362; H -3.563 3.831 3.900; O 3.028 1.452 -1.058; H 4.013 1.499 -1.118; H 2.797 0.554 -1.404; O -2.774 -0.450 5.605; H -2.460 0.110 4.853; H -3.648 -0.763 5.329; O 1.148 2.716 -2.488; H 1.330 2.637 -3.437; H 1.954 2.354 -2.033; O 4.702 -3.336 -0.785; H 3.965 -2.914 -0.276; H 4.390 -3.342 -1.702; O -2.627 2.084 -0.297; H -2.063 1.940 0.494; H -3.008 2.978 -0.140; O 6.052 -1.008 0.089; H 5.312 -0.916 0.745; H 5.785 -1.811 -0.406; O -3.562 4.509 0.681; H -3.364 4.233 1.611; H -4.525 4.615 0.651; O 0.524 -3.595 -0.381; H 1.276 -3.072 -0.021; H 0.102 -2.992 -1.011; O 5.777 1.373 -1.194; H 6.077 1.292 -2.112; H 5.924 0.475 -0.793; O -0.025 -1.261 -3.268; H -0.576 -2.035 -3.075; H -0.427 -0.527 -2.755; O 1.788 2.713 1.135; H 0.942 2.267 1.337; H 2.192 2.196 0.405"}], "notes_on_the_results": {"doubts": ["C₄H₅NO₄²⁻: In a cluster with outer waters: It has an imaginary wavenumber of 103i cm⁻¹, which was counted as real, so it may not be a minimum."]}, "run_times": ["a search by a learned potential (OrbMol-v2, with a cheap continuum), with single points by B3LYP-D4 in C-PCM water in PySCF, 2 runs (3 to 16 atoms): 18 to 95 s each on 8 vCPUs (AMD EPYC).", "relaxation of the likeliest forms by B3LYP-D4 in C-PCM water, in PySCF, 2 runs (3 to 13 atoms): 17 to 305 s each on 4 vCPUs (AMD EPYC).", "a search by a learned potential (OrbMol-v2, with a cheap continuum), with single points and forces by B3LYP-D4 in C-PCM water in PySCF (13 atoms): 83 s on 8 vCPUs (AMD EPYC).", "vibrations by B3LYP-D4 in C-PCM water, in PySCF, 5 runs (3 to 14 atoms): 5 to 502 s each on 4 vCPUs (AMD EPYC, Intel Xeon).", "def2-TZVPD single points in PySCF, in four functionals in SMD water, and in ωB97M-V also in C-PCM and a vacuum, 11 runs (3 to 24 atoms): 11 to 1,514 s each on 4 vCPUs (AMD EPYC, Intel Xeon).", "a search of outer waters by a learned potential (OrbMol-v2, with a cheap continuum), 10 runs (46 to 57 atoms): 612 to 1,414 s each on 32 vCPUs (AMD EPYC, Intel Xeon).", "relaxation with outer waters by B3LYP-D4 in C-PCM water, in PySCF, 10 runs (46 to 57 atoms): 387 to 1,332 s each on 16 vCPUs (AMD EPYC, Intel Xeon).", "def2-TZVPD single points in PySCF, in three functionals in SMD water, 8 runs (46 to 51 atoms): 637 to 2,524 s each on 16 vCPUs (AMD EPYC).", "vibrations with outer waters by B3LYP-D4 in C-PCM water, in PySCF, 13 runs (49 to 57 atoms): 1,102 to 3,503 s each on 32 vCPUs (AMD EPYC, Intel Xeon).", "a search by a learned potential (OrbMol-v2, with a cheap continuum), with single points by B3LYP-D4 in C-PCM water in PySCF (14 atoms): 112 s on 16 vCPUs (AMD EPYC).", "relaxation of the likeliest forms by B3LYP-D4 in C-PCM water, in PySCF, 2 runs (14 to 24 atoms): 121 to 674 s each on 8 vCPUs (AMD EPYC).", "a search by a learned potential (OrbMol-v2, with a cheap continuum), with single points and forces by B3LYP-D4 in C-PCM water in PySCF (24 atoms): 880 s on 16 vCPUs (AMD EPYC).", "vibrations by B3LYP-D4 in C-PCM water, in PySCF, 3 runs (15 to 18 atoms): 210 to 332 s each on 16 vCPUs (AMD EPYC, Intel Xeon).", "a search for forms with more bound waters by a learned potential (OrbMol-v2, with a cheap continuum), with single points by B3LYP-D4 in C-PCM water in PySCF (21 atoms): 94 s on 8 vCPUs (AMD EPYC).", "def2-TZVPD single points in PySCF, in three functionals in SMD water, 2 runs (54 to 57 atoms): 1,230 to 1,271 s each on 32 vCPUs (AMD EPYC, Intel Xeon)."]}